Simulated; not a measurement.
{"formula": "LiLa2OsO6", "space_group": "P2_1/c", "property": "surface energy and band edges", "of": {"face": "(0 1 0)", "termination": "O, with O at 0.48 Å beneath it as cut"}, "method": {"name": "r²SCAN on a slab, with HSE06 for the band edges that are marked so", "program": "dft", "known_error": "Magnets with a gap are untested, and on ten faces of other crystals ionisation energies were on average 0.8 eV too low in r²SCAN and 0.4 eV off in HSE06, and up to 1.7 and 1.1 too low."}, "notes": ["The slab was started in the crystal's magnetic order, and no other was tried at the face.", "The band edges are the crystal's own, and leave out the face's states in the gap.", "The moments are sizes, for each element's outermost atoms, however deep those lie. Each is within a sphere whose radius is about 0.4 of its atom's shortest bond, so a change in that bond at the face changes the value by that alone.", "The cut isn't flat, but goes round some atoms.", "The cut breaks 18.3 La–O (2.44 to 2.77 Å) and 9.1 Li–O (2.12 to 2.13 Å) bonds per nm², for the two new faces together.", "The slab's atoms weren't shaken in DFT, so any distortion that orders the orbitals at the face may have been missed. In our tests with a U on six faces whose ions have a choice of orbitals, shaking lowered two surface energies, by 12 and 23%.", "The slab is bare and stoichiometric. A learned potential (PET-OMat) chose its cut and starting positions, from which r²SCAN relaxed it, with its middle held. A reconstruction may have been missed.", "The remaining notes are on the crystal's structure and ground state.", "With spin–orbit coupling a gap in r²SCAN is usually too narrow, so it needn't be nearer the real one than the gap without.", "The magnetic orders were compared without spin–orbit coupling, which is strong on Os, and can change which is lowest.", "r²SCAN can choose the wrong magnetic order, or give one to a crystal that really has none."], "caution": "Some of these results are doubtful; see the notes after them.", "values": {"surface_energy_J_per_m2": 1.22, "ionisation_energy_eV": 4.98, "electron_affinity_eV": 3.8, "ionisation_energy_hse06_eV": 5.87, "electron_affinity_hse06_eV": 3.47, "gap_at_face_eV": 0.76, "filled_surface_states_above_valence_top_eV": 0.42, "tensile_surface_stress_averaged_over_directions_N_per_m": -0.1, "outer_atoms_move_out_from_slab_middle_A": {"O": -0.23}, "moment_within_spheres_of_topmost_atoms_μB": {"Os": 1.18}, "their_moment_within_spheres_in_the_crystal_μB": {"Os": 1.33}}, "structure": {"cell": {"a": 5.562, "b": 5.674, "c": 9.628, "beta": 125.14}, "sites": [["Li", "2a", 0, 0, 0], ["La", "4e", 0.2396, 0.0479, 0.7489], ["Os", "2d", 0.5, 0, 0.5], ["O", "4e", 0.1745, 0.1979, 0.4578], ["O", "4e", 0.2596, 0.7179, 0.455], ["O", "4e", 0.3399, 0.0208, 0.2578]], "relaxed_in": "r²SCAN", "starting_structure": "a calculated one from the Materials Project", "slab": {"atoms": 120, "thickness_A": 17.0, "surface_cell": {"a": 7.87, "b": 11.12, "gamma": 90.2}}}, "ground_state": {"method": "r²SCAN", "program": "dft", "energy_above_hull_meV_per_atom": 0, "magnetic_order": "antiferromagnetic"}, "notes_on_the_results": {"notes": ["The surface stress isn't converged with thickness: a thinner slab gives -0.3 N/m.", "The values leave out spin–orbit coupling, which takes the crystal's gap from 1.18 to 1.07 eV, and can move both band edges.", "The remaining notes are on the crystal's structure and ground state.", "The ground state's band edges weren't searched for again with spin–orbit coupling, so its gap with that may be too wide.", "Without a U, the gap in r²SCAN of a compound with moments on an open d shell can be several times too narrow."]}, "run_times": {"this_property": ["The learned potential PET-OMat, first guess at the structure, which DFT may not use (40 atoms): 8 s on 4 vCPUs (Intel Xeon).", "The learned potential PET-OMat, screening and relaxations of candidate slabs, 4 runs: from 2.3 min (at most 96 atoms, 1 face) to 14 min (at most 200 atoms, 8 faces) on 16 vCPUs, summing to 25 min.", "r²SCAN single point, 15 runs (spin-polarised): from 15 s (40 atoms, 24 k-points) to 5.8 min (120 atoms, 9 k-points, cell with vacuum) on 16 vCPUs (AMD EPYC), summing to 34 min.", "r²SCAN single point, 3 runs (spin-polarised, cell with vacuum): from 9.3 min (120 atoms, 49 k-points) to 24 min (200 atoms, 25 k-points) on 32 vCPUs, summing to 49 min.", "r²SCAN relaxation in a fixed cell, 5 runs (spin-polarised, cell with vacuum): from 1.7 min (80 atoms, 6 k-points, 8 steps) to 6.0 min (120 atoms, 4 k-points, 11 steps) on 16 vCPUs (AMD EPYC), summing to 22 min.", "r²SCAN single point with band energies, 3 runs (spin-polarised): from 17 s (40 atoms, 16 k-points, bands at 1 k-point) to 8.0 min (120 atoms, 12 k-points, bands at 17 k-points, cell with vacuum) on 16 vCPUs (AMD EPYC), summing to 15 min.", "HSE06 single point (40 atoms, 16 k-points, spin-polarised): 39 s on 32 vCPUs (AMD EPYC).", "HSE06 single point, 2 runs (80 atoms, spin-polarised, cell with vacuum): 3.7 min (4 k-points) and 12 min (6 k-points) on 16 vCPUs (AMD EPYC).", "Together these used 56 vCPU-hours.", "These runs were for 6 cuts of its faces together."]}}